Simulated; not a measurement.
{"formula": "Ba2Pt3AuIn4", "space_group": "P-4m2", "property": "Bader charges", "method": {"name": "r²SCAN, with Bader's analysis of the density", "program": "our DFT code", "known_error": "In our tests on over 100 crystals, our DFT code's and VASP's mean charges of an element differed by 0.01 e in the median, and by about 0.3 e at most, in perchlorates, where our DFT code's match a calculation with all the electrons."}, "notes": ["Sites are numbered by element in the order of the structure's list, and are given only where an element's atoms differ by 0.05 e or more.", "A Bader charge is not an oxidation state: in a salt it's usually smaller, and in an alloy it also counts how the atoms share the space.", "Our own script averages the atoms' charges, and gives any maximum of the density on a bond between two like atoms of a non-metal or metalloid to those atoms.", "Electrons between the atoms, as in an electride, count as an atom's unless the density has a maximum there.", "The values leave out spin–orbit coupling."], "values": {"mean_charges_e": {"Ba": 1.34, "Pt": -1.28, "Au": -0.86, "In": 0.51}, "charges_of_unlike_sites_e": {"Pt1": -1.11, "Pt2": -1.36}, "mean_basin_volumes_Å3": {"Ba": 26.3, "Pt": 29.3, "Au": 26.4, "In": 20.9}}, "structure": {"cell": {"a": 4.902, "c": 10.421}, "sites": [["Ba", "2g", 0, 0.5, 0.2389], ["Pt", "1a", 0, 0, 0], ["Pt", "2g", 0, 0.5, 0.6203], ["Au", "1b", 0.5, 0.5, 0], ["In", "1c", 0.5, 0.5, 0.5], ["In", "1d", 0, 0, 0.5], ["In", "2g", 0, 0.5, 0.8778]], "relaxed_in": "r²SCAN", "starting_structure": "a calculated one from the Alexandria database"}, "ground_state": {"method": "r²SCAN", "program": "our DFT code", "energy_above_hull_meV_per_atom": 23, "magnetic_order": "none"}, "run_times": {"this_property": ["Our DFT code, r²SCAN single point with Bader charges (10 atoms, 384 k-points): 44 s on 4 vCPUs (AMD EPYC)."]}}